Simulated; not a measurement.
{"material": "amorphous Si oxynitride with 67% N", "nominal_atomic_percent": {"N": 40.18, "O": 19.79, "Si": 40.03}, "how_its_cells_were_made": "The learned potential PET-MAD-S 1.6 cooled 6 melts of about 100 atoms (starting temperature 3700 to 4400 K) at 82 to 96 K/ps, with its pressure corrected to DFT's, to 45% of their starting temperature, and then to 300 K in a few ps. VASP, in r²SCAN+rVV10 without spin, then relaxed each glass's atoms and volume at 0 K. Springs kept the hot anions from pairing. So fast a quench leaves more disorder than a real glass has, and the composition may really crystallise or unmix.", "cell": "Number 3 of 6. One cell's values scatter about the glass's.", "atoms_in_the_cell": {"N": 40, "O": 20, "Si": 40}, "structure": {"method": "A learned potential's quench, last relaxed in r²SCAN+rVV10 by our DFT code.", "cubic_cell_side_angstrom": 10.584, "positions_angstrom": {"N": [[8.2, 3.95, 10.16], [10.42, 7.23, 5.37], [1.97, 8.22, 3.84], [5.56, 3.49, 8.59], [4.51, 8.56, 9.72], [2.53, 8.27, 6.36], [0.46, 4.63, 9.52], [5.63, 1.36, 6.22], [0.08, 8.54, 2.17], [0.99, 2.48, 1.05], [0.1, 2.06, 3.59], [3.09, 4.95, 7.96], [4.04, 10.14, 7.57], [1.24, 0.26, 7.49], [6.72, 8.05, 0.92], [2.2, 6.7, 9.82], [8.22, 7.72, 7.07], [7.02, 6.98, 9.37], [8.83, 5.5, 7.87], [3.64, 1.95, 0.99], [6.41, 2.52, 0.51], [2.87, 7.96, 1.19], [7.71, 4.79, 2.18], [6.28, 9.3, 6.04], [6.86, 3.44, 5.96], [2.04, 0.13, 2.35], [4.71, 5.89, 10.26], [4.35, 4.23, 5.43], [7.57, 2.02, 8.22], [5.82, 5.79, 7.31], [10.4, 4.52, 1.69], [6.73, 9.44, 3.43], [0.53, 10.44, 0.22], [9.05, 6.59, 3.22], [10.01, 2.02, 6.32], [0.69, 6.58, 7.56], [2.53, 4.65, 0.98], [8.05, 1.29, 4.42], [8.45, 10.18, 1.86], [2.79, 2.73, 3.42]], "O": [[9.13, 8.81, 10.31], [8.78, 2.37, 1.78], [9.12, 6.33, 0.24], [4.24, 9.91, 4.82], [1.8, 0.79, 5.1], [5.64, 0.01, 1.36], [8.96, 3.96, 4.45], [2.09, 5.58, 5.52], [9.31, 9.34, 4.34], [8.69, 10.41, 7.13], [5.1, 0.78, 9.63], [6.82, 5.71, 4.73], [4.51, 4.25, 2.57], [2.18, 1.2, 9.7], [5.57, 2.35, 3.75], [2.01, 9.14, 9.0], [10.02, 1.38, 8.93], [2.0, 2.98, 6.45], [4.66, 7.61, 4.43], [6.64, 9.63, 8.52]], "Si": [[9.88, 9.58, 1.02], [1.13, 1.57, 6.38], [5.15, 1.36, 0.57], [7.54, 9.28, 7.18], [9.35, 4.89, 9.37], [1.94, 1.04, 0.78], [9.69, 6.8, 6.91], [4.73, 5.04, 8.62], [1.61, 5.68, 8.65], [6.24, 2.55, 7.29], [8.25, 10.32, 3.6], [8.07, 7.63, 10.51], [7.33, 6.43, 7.84], [6.95, 2.96, 9.52], [5.08, 9.93, 8.92], [2.85, 4.38, 6.33], [9.05, 1.33, 7.64], [0.8, 0.49, 9.2], [9.18, 5.67, 1.78], [3.13, 6.17, 0.55], [5.0, 10.42, 6.25], [6.6, 2.05, 4.94], [6.82, 9.56, 1.72], [10.05, 7.94, 3.78], [3.3, 3.36, 1.83], [5.74, 8.81, 4.55], [9.43, 2.38, 4.74], [1.8, 8.88, 2.32], [5.92, 4.87, 5.84], [0.99, 4.12, 0.51], [1.75, 1.35, 3.57], [5.62, 7.37, 10.28], [10.3, 2.81, 2.12], [2.83, 8.25, 10.06], [2.42, 9.59, 7.47], [4.29, 3.37, 3.94], [8.08, 5.22, 3.82], [7.69, 3.41, 1.19], [1.39, 6.98, 6.02], [3.25, 8.46, 4.81]]}}, "density": {"method": "The volume that VASP's r²SCAN+rVV10 gave after the learned potential's quench.", "known_error": "It was 4% from the measured density (root mean square) in 45 oxide glasses and dense films.", "g_per_cm3": 2.81}, "thermal_conductivity": {"method": "Calculated by the harmonic theory of Allen and Feldman, in r²SCAN+rVV10 without spin, by our plane-wave PAW DFT code. That relaxed the cell's atoms again at its volume, to 0.003 eV/Å, and found its force constants by perturbation theory, at 500 eV and Γ. They were interpolated to 4×4×4 wavevectors, with the long-ranged forces of the Born charges. A mode's diffusivity sums its couplings to the others by the heat flux, and we gave that sum's delta function a Gaussian's standard deviation of 1.8 meV, which is four spacings of the lower half of the modes. The modes have Bose–Einstein statistics, and the structure is frozen at every temperature. Anharmonicity, the long free paths of sound waves, any electrons' heat and a film's interfaces are left out.", "known_error": "It usually reads low, and it failed its check on films. For about 55 bulk oxide glasses at room temperature, it gave a median 0.8 of the measured value, and 0.65 to 1.1 for eight in ten. About a quarter of those were measured as diffusivities, which we multiplied by our own heat capacities. For 19 oxide and nitride films the median was 0.8 too, but that range was 0.5 to 1.6, and it predicted the changes between one laboratory's films no better than assuming none. In–Zn and In–Ga–Zn oxides read 0.45 to 0.75, and no oxide of Hf or Zr could be checked. Other temperatures are nearly unchecked, and the cold values can be much lower still, as Si₃N₄'s was at 100 K.", "cautions": ["Some of these results are doubtful; see the notes after them."], "at_300_k_w_per_m_k": 1.23, "along_x_y_and_z_at_300_k_w_per_m_k": [1.34, 1.04, 1.31], "by_temperature_w_per_m_k": {"100 K": 0.47, "150 K": 0.739, "200 K": 0.949, "250 K": 1.11, "300 K": 1.23, "400 K": 1.4, "500 K": 1.5, "600 K": 1.57}, "notes_on_the_results": {"cautions": ["In this cell, some interpolated modes away from Γ are imaginary, and are left out.", "In this cell, halving or doubling the Gaussian changes the value at 100 K by 24%."]}}, "dielectric_response": {"method": "Perturbation theory in r²SCAN+rVV10 by our DFT code, on a shifted 2×2×2 mesh, with the ions' part from the harmonic modes at Γ. One soft mode can dominate that part in a cell.", "known_error": "These weren't themselves checked against measurements. In 356 oxide cells both constants were a median 2% above those of a method in VASP, whose static constant erred by about 25% against measured oxides. That one was 1.6 to 1.8 times too high for five of nine films with much La or Zr, and only 0.4 to 0.6 of the four highest measured constants, those of Nb₂O₅, SrTa₂O₆, LaLuO₃ and a bismuth borate.", "electronic_dielectric_constant": 3.4, "static_dielectric_constant": 7.13, "mean_born_charges_e": {"N": -2.28, "O": -1.91, "Si": 3.23}}, "run_times": ["r²SCAN+rVV10 relaxation, perturbation theory with a field and Allen–Feldman sums in our DFT code (100 atoms): 370 s on 16 vCPUs (AMD EPYC)."]}